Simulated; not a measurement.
{"step": "Rh(acac)(CO)2* → Rh(acac)(CO)* + CO*", "abbreviations": {"acac": "acetylacetonate, C5H7O2"}, "face": "Rh(211)", "about": "Part of a network of reactions for the thermal atomic layer deposition of Rh on itself. The slab was cut from the crystal at rev-vdW-DF2's lattice (a = 3.811 Å), and is 8.4 Å thick, with its lowest 50% of atoms held. It has (111) terraces three atoms wide, between (100) steps. In rev-vdW-DF2's tests of this slab with Cl, CO and an adatom, a finer k-mesh than the energies' moved an energy of adsorption by up to 0.02 eV (1.3%), a wider cell (where the site was the same) by 0.006 eV (0.4%), and more held layers by 0.03 eV (1.7%), where the percentages are of those energies' mean size. The clean slab has no moment in rev-vdW-DF2, but r²SCAN+rVV10 has a magnetic state that is 2 meV an atom lower, which isn't used.", "method": "Plane-wave PAW DFT in our DFT code. rev-vdW-DF2 made the structures and vibrations, from starts that learned potentials proposed, and r²SCAN+rVV10, optB88-vdW and RPBE are single points on those structures. optB88-vdW is close kin to rev-vdW-DF2, so their agreement shows little, and RPBE has no dispersion, so it binds large fragments too weakly. A star marks what is adsorbed. Each fragment is alone in its cell on a clean face, where a film that grows is crowded and rough. Energies are electronic, with no zero-point energy unless they say so. The slab is Rh120, with its lowest 60 atoms held, in a cell of 1.78 nm² by 25 Å, with a dipole correction. Its k-mesh is 2×2 shifted for structures and 2×2 shifted for energies, which are extrapolated from a Gaussian smearing of 0.2 eV. Each energy had a search for lower electronic states. rev-vdW-DF2's also tested for a magnet, and the other methods have spin only where it found one. Wavenumbers are with the slab held still, so by the reduced mass the stretch of a bond to one of its atoms is too low, by up to about half where that atom is much the lighter. Reactants and products are each at their lowest found, and apart, from runs that aren't among those timed here. For a metal complex that any cycle doses, a whole silane, H2, O2, O3 and N2O, that is only among the forms in which it lands from the gas. Free molecules and solids were relaxed in rev-vdW-DF2 too, in cells and meshes of their own, and each method has one cutoff for them and the slab. Atoms count as bonded within 1.22 times the sum of their covalent radii plus 0.1 Å, and hollows of different stacking aren't told apart.", "search": "The learned potential PET-MAD began 18 scans and 40 guesses with the bonds half made, and refined the lowest, which it also tried at 24 other places. Another learned potential climbed from 32 copies of the lowest tops. DFT tried 2 of the lowest paths, and a lower one may exist. Moves between sites and conformers are taken to be faster than the step. One calculator jumped between all these structures, which is the likely cause of any warning on its trajectory's energy.", "known_errors": ["Against 15 barriers of small molecules on Ru, Rh, Ir and NiAl, derived from measurements (three are those of functionals that match molecular beams, one of them RPBE), the mean absolute error was 0.41 eV (46% of the mean size) in rev-vdW-DF2, 0.50 (55%) in r²SCAN+rVV10, 0.35 (39%) in optB88-vdW and 0.16 (18%) in RPBE. On average rev-vdW-DF2 put the 7 from the gas 0.56 eV (77%) too low, the 5 splittings on the surface 0.29 eV (31%) too low and the 3 recombinations 0.28 eV (22%) too high. In rev-vdW-DF2, 29 differences between them of over 0.2 eV (0.87 on average) were 58% off, and 86% had the right sign. So rev-vdW-DF2 missed our pass mark (0.2 eV and 25%, with differences under 50% off and 85% right in sign). RPBE met it. Trends between faces are barely tested. No measured case had a halogen, a precursor or a large ligand, or was on Mo or a silicide.", "In all 26 whole reactions that were checked against tabulated enthalpies (of metal halides, carbonyls and RuO₄), all four methods put the way from the gaseous precursor to the film too far uphill, by a mean 1.6 to 1.9 eV a molecule (47% to 57% of the mean size). Their spread doesn't show this error, and how it's shared among the steps is unknown.", "A random 162 steps were searched again on PET-MAD alone, about three times as hard and from another seed. In rev-vdW-DF2 its top was over 0.1 eV lower (about 14% of a typical barrier) in 24, and that much higher in 11. Only 10 of the lower ones were converged saddles that lead to the products, and those were at most 0.5 eV lower.", "As a test of the program alone, VASP made r²SCAN+rVV10 single points on the same structures for 1099 steps of smaller fragments without spin. Its barriers differed from our DFT code's by a mean 0.004 eV (0.6% of their mean size), and by at most 0.03."], "outcome": "The top is a saddle that was converged on DFT's forces, with a negative curvature along its mode. DFT relaxations from its two sides gave the structures before and after it. Those could stop at 0.05 eV/Å, so either may be a shelf and no true minimum.", "top_above_the_reactants_eV": {"rev-vdW-DF2": 0.12, "r²SCAN+rVV10": 0.13, "optB88-vdW": 0.11, "RPBE": 0.07, "range": "0.06 eV, 56% of their mean size (0.02 eV without RPBE)"}, "top_above_the_free_molecule_eV": {"rev-vdW-DF2": -4.0, "r²SCAN+rVV10": -4.64, "optB88-vdW": -3.97, "RPBE": -1.61, "range": "3.03 eV, 85% of their mean size (0.67 eV without RPBE)", "signs": "agree"}, "reaction_energy_eV": {"rev-vdW-DF2": -0.26, "r²SCAN+rVV10": -0.26, "optB88-vdW": -0.25, "RPBE": -0.38, "range": "0.13 eV, 45% of their mean size (0.01 eV without RPBE)", "signs": "agree"}, "rates": {"about": "By transition-state theory, at kT/h over the highest in free energy of the top and the two sides, with no tunnelling, diffusion or count of equivalent paths. Where two fragments meet, a constant is per site, and is to be multiplied by both coverages. The adsorbate's atoms vibrate harmonically on a rigid slab, with imaginary modes and those under 50 cm⁻¹ raised to that, which understates the entropy of what is loosely bound.", "°C": [200, 300, 400], "forward": {"rev-vdW-DF2_zero_point_change_to_the_top_eV": -0.02, "rev-vdW-DF2_prefactor_over_the_top_at_300_°C_per_s": "8.8e+12", "log10_rate_constant_per_s": {"rev-vdW-DF2": [11.9, 12.1, 12.2], "r²SCAN+rVV10": [11.8, 12.0, 12.2], "optB88-vdW": [12.0, 12.2, 12.3], "RPBE": [12.3, 12.5, 12.6], "range": [0.5, 0.5, 0.4], "range_without_RPBE": [0.2, 0.2, 0.1]}}, "backward": {"rev-vdW-DF2_zero_point_change_to_the_top_eV": 0.0, "rev-vdW-DF2_prefactor_over_the_top_at_300_°C_per_s": "2.9e+12", "log10_rate_constant_per_s": {"rev-vdW-DF2": [8.5, 9.2, 9.7], "r²SCAN+rVV10": [8.4, 9.1, 9.6], "optB88-vdW": [8.7, 9.4, 9.8], "RPBE": [7.7, 8.5, 9.1], "range": [1.0, 0.9, 0.7], "range_without_RPBE": [0.3, 0.3, 0.2]}}, "from_the_gas": {"about": "Of an ideal gas that is trapped at every collision, and then either leaves or takes this step, on 15 sites a nm².", "collisions_per_site_and_s_at_10_Pa": [5000.0, 4600.0, 4200.0], "log10_chance_per_collision": {"rev-vdW-DF2": [0.0, 0.0, 0.0], "r²SCAN+rVV10": [0.0, 0.0, 0.0], "optB88-vdW": [0.0, 0.0, 0.0], "RPBE": [0.0, 0.0, 0.0], "range": [0.0, 0.0, 0.0], "range_without_RPBE": [0.0, 0.0, 0.0]}}}, "in_rev-vdW-DF2": {"apart": {"Rh(acac)(CO)2*": "Rh to 5 Rh; C to 1 Rh (×4); O to 1 Rh", "Rh(acac)(CO)*": "Rh to 5 Rh; C to 1 Rh (×3); O to 1 Rh", "CO*": "C to 2 Rh"}, "along_the_path": {"before": {"eV_against_the_top_on_the_structures_mesh": -0.11, "parting_Rh1–C18_Å": 2.01, "bonded": "Rh to 5 Rh; C to 1 Rh (×4); O to 1 Rh"}, "top": {"eV_against_the_top_on_the_structures_mesh": 0.0, "parting_Rh1–C18_Å": 2.44, "bonded": "Rh to 5 Rh; C to 1 Rh (×4); O to 1 Rh"}, "after": {"eV_against_the_top_on_the_structures_mesh": -0.14, "parting_Rh1–C18_Å": 3.31, "bonded": "Rh to 5 Rh; C to 1 Rh (×4); O to 1 Rh"}}, "at_the_top": {"bonds_to_the_slab_Å": {"Rh1–Rh(s)": [2.68, 2.72, 2.73, 2.74, 2.76], "C8–Rh(s)": [2.19], "C10–Rh(s)": [2.34], "O15–Rh(s)": [2.0], "C16–Rh(s)": [2.0], "C18–Rh(s)": [1.87]}, "own_bonds_Å": {"C2–C6": 1.51, "Rh1–O7": 2.16, "C6–O7": 1.26, "C6–C8": 1.45, "C8–C10": 1.45, "C10–C11": 1.51, "C10–O15": 1.32, "Rh1–C16": 1.97, "C16–O17": 1.18, "Rh1–C18": 2.44, "C18–O19": 1.17}, "bader_charge_e": -0.65, "bader_charges_e": {"Rh1": 0.35, "C2": -0.01, "C6": 0.83, "O7": -1.1, "C8": -0.12, "C10": 0.64, "C11": 0.02, "O15": -1.0, "C16": 0.82, "O17": -1.08, "C18": 0.87, "O19": -1.1}, "work_function_eV": {"clean": 5.14, "with_it": 5.15}, "d_band_centre_of_the_bonded_atoms_when_clean_eV": -1.72, "largest_move_of_a_slab_atom_Å": 0.15, "wavenumbers_cm-1": "182i 43 51 59 68 77 91 98 106 122 137 146 164 177 187 206 235 297 327 337 355 367 368 393 398 412 479 519 580 604 817 867 887 970 985 989 995 1150 1181 1290 1332 1343 1386 1399 1409 1418 1423 1469 1782 1893 2900 2924 2980 2987 3029 3039 3051", "structure_Å": "Rh1 0.00 0.00 0.94; C2 2.21 -2.31 2.62; H3 3.03 -3.01 2.80; H4 1.59 -2.70 1.79; H5 1.55 -2.25 3.50; C6 2.69 -0.92 2.29; O7 1.83 -0.01 2.08; C8 4.12 -0.68 2.24; H9 4.72 -1.50 2.64; C10 4.82 0.58 2.12; C11 6.28 0.63 2.50; H12 6.35 0.99 3.54; H13 6.81 1.35 1.86; H14 6.77 -0.35 2.43; O15 4.21 1.74 2.01; C16 -1.25 1.38 1.59; O17 -1.23 2.16 2.47; C18 -1.33 -1.79 1.92; O19 -1.20 -1.97 3.07; Rh(s) -0.25 1.27 -1.42; Rh(s) 0.31 -1.40 -1.42; Rh(s) 2.14 0.37 -0.70; Rh(s) -2.44 0.85 0.08; Rh(s) -1.84 -1.86 0.12; Rh(s) 4.55 -0.56 0.09; Rh(s) 4.00 2.12 0.06"}}, "notes": ["Whatever has over nine atoms other than H is in a wider cell than the rest. Each energy is taken against its own cell's clean slab."], "run_times": ["a search for a fragment's poses with the learned potential PET-MAD (139 atoms): 3,002 s on 16 vCPUs (Intel Xeon).", "a search for a step's saddles with the learned potential PET-MAD (139 atoms): 1,071 s on 16 vCPUs (AMD EPYC).", "rev-vdW-DF2 search for a saddle and its ends in our DFT code, with the learned potential PET-MAD choosing the steps (139 atoms): 2,322 s on 16 vCPUs (Intel Xeon).", "rev-vdW-DF2 relaxation of a slab in our DFT code (120 atoms): 124 s on 16 vCPUs (AMD EPYC).", "rev-vdW-DF2 single point on a slab in our DFT code, with a search for lower electronic states, 3 runs (120 to 139 atoms): 351 to 678 s each on 16 vCPUs (AMD EPYC, Intel Xeon).", "r²SCAN+rVV10 single point on a slab in our DFT code, with a search for lower electronic states, 2 runs (120 to 139 atoms): 295 to 935 s each on 16 vCPUs (AMD EPYC, Intel Xeon).", "optB88-vdW single point on a slab in our DFT code, with a search for lower electronic states, 2 runs (120 to 139 atoms): 85 to 144 s each on 16 vCPUs (AMD EPYC).", "RPBE single point on a slab in our DFT code, with a search for lower electronic states, 2 runs (120 to 139 atoms): 90 to 174 s each on 16 vCPUs (AMD EPYC, Intel Xeon).", "searches for saddles and their ends with a learned potential, and not DFT (139 atoms): 50 s on one shared H100.", "rev-vdW-DF2 force constants of an adsorbate by finite differences in our DFT code, 4 runs (139 atoms): 1,661 to 4,330 s each on 16 vCPUs (AMD EPYC, Intel Xeon)."]}